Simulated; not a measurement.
{"formula": "GeSbSe", "space_group": "C2/m", "property": "band gap under pressure", "method": {"name": "r²SCAN+rVV10, from cells of slightly less and more volume with the shape and atoms relaxed, at 0 K", "program": "dft", "known_error": "In our tests of r²SCAN on nine mostly stiff crystals without moments, the gap's dE/d ln V was on average 1.0 eV from the measured one and its dE/dP 7 meV per GPa, though a soft crystal's error per GPa can be many times that."}, "notes": ["Its molecules, chains or layers are only weakly bound to one another, so the modulus, and any slope per GPa, is rough.", "The slopes leave out spin–orbit coupling, which can change them."], "caution": "Some of these results are doubtful; see the notes after them.", "structure": {"cell": {"a": 11.634, "b": 4.14, "c": 7.057, "beta": 91}, "sites": [["Ge", "4i", 0.0553, 0, 0.2965], ["Sb", "4i", 0.3859, 0, 0.9215], ["Se", "4i", 0.1418, 0, 0.6065]], "relaxed_in": "r²SCAN+rVV10", "starting_structure": "a calculated one from the Alexandria database"}, "values": {"gap_slope_with_pressure_meV_per_GPa": -124, "gap_slope_with_log_volume_eV": 2.9, "least_direct_gap_slope_with_log_volume_eV": 0.16, "hydrostatic_bulk_modulus_GPa": 23.4}, "ground_state": {"method": "r²SCAN+rVV10", "program": "dft", "energy_above_hull_meV_per_atom": 66, "band_gap_eV": 0.21, "band_gap_with_spin_orbit_eV": 0.21, "magnetic_order": "none"}, "notes_on_the_results": {"notes": ["With 1% less and more volume (steps of 0.01 in ln V), and the shape and atoms relaxed, the pressure changes by +0.24 and −0.23 GPa, which is a bulk modulus of 23.4 GPa. Each 1% of volume changes a by 0.51%, b by 0.16% and c by 0.34%, and the angles too.", "The r²SCAN+rVV10 gap changes by −29 meV when squeezed and by +29 meV when stretched, so dE/d ln V is 2.90 eV and dE/dP is −123.6 meV per GPa.", "The least direct gap changes by −2 meV when squeezed and by +1 meV when stretched, so its dE/d ln V is 0.16 eV and its dE/dP is −6.7 meV per GPa.", "A slope of under 1 eV in the volume is within the method's error, so even its sign is unsure.", "The remaining notes are on the crystal's structure and ground state.", "Another structure of this formula, one built by analogy with a form of GeAsSe, in space group Pnna, lies 52 meV per atom below the crystal.", "In r²SCAN+rVV10, a gap as narrow as this crystal's is often half the real one, or less."]}, "run_times": {"this_property": ["r²SCAN+rVV10 relaxation in a fixed cell, 7 runs (6 atoms, 240 k-points): from 6 s (1 step) to 18 s (6 steps) on 16 vCPUs (AMD EPYC), summing to 78 s.", "r²SCAN+rVV10 single point with band energies, 3 runs (6 atoms, 144 k-points, bands at 238 k-points): 7 to 8 s each on 16 vCPUs, summing to 22 s.", "Together these used 27 vCPU-minutes."]}}